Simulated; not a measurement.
{"formula": "CeIn3Br6", "space_group": "P2_1/c", "property": "orbital make-up of the electronic states", "method": {"name": "r²SCAN+U (U = 1 eV on Ce), with Löwdin's projections of the states", "program": "dft", "known_error": "We haven't tested it with a U on an f shell, and without a U another choice of orbitals often changes a share by 10 to 60% of itself, and typically moves a centre by 0.1 eV, or by 0.3 for an early metal's d and 0.7 for a metal's p."}, "notes": ["The DFT code projects the states on free atoms' orbitals, made orthogonal by Löwdin's method, and our own script averages over energy, so counts and shares are approximate.", "A shell's centre is the mean energy of the middle 80% of its filled states, over all its element's atoms, and its marks are the means around their 10% and 90% points. Its count includes its share of the bonds, so a formally empty shell has one too.", "Energies are from the valence-band top, and states are counted down to −12 eV, or −17 for Ce 5d, In 5s, In 5p and Br 4p. A shell may have gaps between its marks, so its centre is a mean and needn't be a level. Weight in a distant band can pull a mark far out, and the centre too.", "The U lowers the filled states of the shell that it acts on and raises the empty ones, so these figures depend on its size.", "The shares of the highest filled and the lowest empty state are means over any states that are degenerate with them. Those within 0.3 eV can differ, since a flatter band nearby can outweigh that state.", "The rest of the states lies in shells that aren't named, such as most elements' outer s, or in no orbital, as between the atoms. Most metals' empty p shells aren't projected on, so their neighbours' counts and shares take in part of that weight.", "The d shell of Ce is wide enough to take in part of the neighbours' states, so its weight in the filled states can be too high.", "These states are calculated without spin–orbit coupling, which would split Br 4p, Ce 4f and In 5p.", "The remaining notes are on the crystal's structure and ground state.", "In our tests on UO₂, CeO₂ and CeF₃, the gap in r²SCAN+U was about 1 to 3 eV too narrow (against the measured gaps in Chen and Kaltsoyannis, J. Phys. Chem. C 126, 11426, 2022; Lukens et al., Chemical Science, 2023; and Itoh et al., Journal of Luminescence, 2009).", "r²SCAN+U can choose the wrong magnetic order, or give one to a crystal that really has none."], "caution": "The crystal's structure or ground state is in some doubt; see the notes after the results.", "structure": {"cell": {"a": 7.631, "b": 8.746, "c": 12.91, "beta": 120.7}, "sites": [["Ce", "2a", 0, 0, 0], ["In", "2d", 0.5, 0, 0.5], ["In", "4e", 0.3036, 0.0843, 0.7695], ["Br", "4e", 0.0818, 0.0684, 0.2426], ["Br", "4e", 0.2375, 0.7185, 0.0831], ["Br", "4e", 0.3691, 0.1607, 0.0446]], "relaxed_in": "r²SCAN+U (U = 1 eV on Ce)", "starting_structure": "a calculated one from the Alexandria database"}, "values": {"filled_shells": {"Ce 5d": {"electrons_per_atom": 1.6, "centre_eV": null, "lower_mark_eV": null, "upper_mark_eV": -1.4}, "Ce 4f": {"electrons_per_atom": 1.2, "centre_eV": -0.11, "lower_mark_eV": -1.7, "upper_mark_eV": 0.0}, "In 5s": {"electrons_per_atom": 1.9, "centre_eV": -2.47, "lower_mark_eV": -4.5, "upper_mark_eV": -0.5}, "In 5p": {"electrons_per_atom": 0.8, "centre_eV": null, "lower_mark_eV": null, "upper_mark_eV": -1.7}, "Br 4p": {"electrons_per_atom": 5.4, "centre_eV": -2.4, "lower_mark_eV": -3.7, "upper_mark_eV": -1.3}}, "shares_within_0.3_eV_of_the_valence_band_top_percent": {"Ce 4f": 99, "In 5s": 1}, "shares_within_0.3_eV_of_the_conduction_band_bottom_percent": {"Ce 4f": 95, "Br 4p": 3, "In 5p": 1, "the rest": 1}, "shares_of_the_highest_filled_state_percent": {"Ce 4f": 97, "In 5s": 1, "Br 4p": 1}, "shares_of_the_lowest_empty_state_percent": {"Ce 4f": 94, "In 5p": 3, "Br 4p": 2, "the rest": 1}, "other_spins_edge_below_the_valence_band_top_eV": 0.31, "other_spins_edge_above_the_conduction_band_bottom_eV": 0.73, "top_and_bottom_have_opposite_spins": false}, "ground_state": {"method": "r²SCAN+U", "program": "dft", "energy_above_hull_meV_per_atom": 35, "magnetic_order": "ferromagnetic", "kind_of_order_is_decided_in_this_method": false}, "notes_on_the_results": {"notes": ["Part of Ce 5d lies far down, among the s bands, which pull its lower mark down to −13.7 eV, and can pull its centre too, which comes out at −3.90 eV, so neither is given as a value.", "Part of In 5p lies far down, among the s bands, which pull its lower mark down to −14.5 eV, and can pull its centre too, which comes out at −4.15 eV, so neither is given as a value.", "The remaining notes are on the crystal's structure and ground state.", "The magnetic order is undecided, since the lowest states are too close to rank with confidence. The spins lie 7.6 Å or more apart and hardly couple, so they would be paramagnetic at all but the lowest temperatures.", "The electrons with a U may settle in several states, and this is the lowest that a search found in this cell."]}, "run_times": {"this_property": ["r²SCAN+U single point with density of states (20 atoms, 36 k-points, 280-point k-mesh for the density of states, spin-polarised): 4.3 min on 16 vCPUs (Intel Xeon)."]}}